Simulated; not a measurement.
{"formula": "AuRhSnS3", "space_group": "Cmcm", "property": "lattice thermal conductivity", "of": {"temperature_K": 600}, "method": {"name": "the phonons' Boltzmann equation with three-phonon, four-phonon and isotope scattering but none by electrons, and wave-like tunnelling between branches, on forces from r²SCAN", "program": "The DFT code, phono3py 4.13 and FourPhonon 1.3, with our own scripts for the force constants", "known_error": "In our tests near 300 K, some in PBEsol, crystals that were too anharmonic for this method or had imaginary modes came out at 0.3 to 4 times the measured value."}, "notes": ["The crystal is taken as perfectly ordered, and any mixing of its elements on one kind of site, as in a solid solution, would usually lower the conductivity, and greatly if their masses differ widely.", "In r²SCAN the crystal has no gap, or one of under 0.1 eV. Heat that electrons carry, which is most of a good metal's, is left out, and so is their scattering of phonons. In our test, InAs, InSb and black phosphorus, whose calculated gaps are under 0.1 eV, came within 13% of their measured conductivities. Cu, TiC and θ-TaN came within 15% of the lattice's part in published calculations that have that scattering, but W was 4 times as high. Al was about 2 to 3.5 times as high as published even without it. TiN, HfN, TaC and NbC, which were checked for their high values, were 4 to 9 times as high as published lattice parts.", "The supercells' electrons are smeared by 0.2 eV, which weakens any anomaly that comes from the Fermi surface.", "Wavevectors q are in the reciprocal axes of the conventional cell. After ≡ comes the shortest equivalent one.", "The values leave out spin–orbit coupling."], "caution": "Some of these results are doubtful; see the notes after them.", "structure": {"cell": {"a": 3.596, "b": 14.917, "c": 9.133}, "sites": [["Au", "4c", 0, 0.3077, 0.25], ["Rh", "4a", 0, 0, 0], ["Sn", "4c", 0, 0.6686, 0.25], ["S", "4c", 0, 0.0435, 0.25], ["S", "8f", 0, 0.3953, 0.0249]], "relaxed_in": "r²SCAN", "starting_structure": "a calculated one from the Open Quantum Materials Database"}, "values": {"conductivity_W_per_m_K": null}, "ground_state": {"method": "r²SCAN", "program": "dft", "energy_above_hull_meV_per_atom": 88, "magnetic_order": "none"}, "notes_on_the_results": {"notes": ["The conductivity isn't settled, since at 600 K the calculated widths of its phonons are on average 10.3% of their frequencies, and we trust this perturbation theory only up to 8%. The fitted force constants give no imaginary phonon.", "The solution itself came to 0.77 W/(m K), as a mean over directions. That and the figures below may be far off, and count as no values. In our tests, crystals that were too anharmonic mostly came out at 0.4 to 0.9 times their measured conductivities, but CuI at 4 times. The force constants were fitted to the forces in 118 randomly displaced supercells, without the long-range forces of Born charges, which need a gap.", "By direction, the solution came to 1.14 W/(m K) along a, 0.33 along b and 0.85 along c.", "The heat capacity is 1.98 MJ/(m³ K). In displacements as large as classical thermal motion's, the cubic forces are 26% of the harmonic ones. The strongest bonds set that figure, which says little of a loosely held atom. Over all the modes, most of which carry little heat, the phonons' widths are on average 10.3% of their frequencies. Four-phonon collisions make 27% of the scattering of those that carry the heat.", "Half of the heat is carried by phonons below 41 cm⁻¹, and nine tenths below 203, in a spectrum that reaches 389 and whose widest gap runs from 215 to 234. Half is carried by free paths of over 3.2 nm, in modes that hold 1.9% of the heat capacity. Half is carried by phonons that are faster than 1.9 km/s, and half by those that live longer than 1.7 ps. These medians follow whichever modes still carry the heat, so more scattering can raise them. Those figures are of the mean over directions. In the worst one, half of the heat is carried by modes that hold 0.12% of the heat capacity, and the carriers' velocities have a median component that way of 1.3 km/s, and their lifetimes a median of 4.1 ps. In the best, those are 1.1%, 2.1 km/s and 1.0 ps.", "By frequency, in steps of 50 cm⁻¹ from zero, the shares of the heat are 52, 8, 13, 17, 2, 2 and 3%, with 3% above 350. By branch, counted from the lowest at each wavevector, the first 6 carry 16, 29, 5, 3, 1 and 0%, and the other 30 together 46%.", "These are the 8 modes with the largest shares of the heat on this mesh of 714 wavevectors, each with its number of equivalent wavevectors, its frequency, speed and lifetime, and their joint share: branch 2 at q = (1/17, 0, 0), ×2, 12 cm⁻¹, 2.2 km/s, 160 ps, 9.3%; branch 2 at q = (0, 0, 1/7), ×2, 11 cm⁻¹, 2.1 km/s, 94 ps, 4.8%; branch 1 at q = (0, 0, 1/7), ×2, 11 cm⁻¹, 2.2 km/s, 59 ps, 3.4%; branch 2 at q = (1/17, 1/3, 0), ×4, 19 cm⁻¹, 1.8 km/s, 22 ps, 2.1%; branch 2 at q = (1/17, 0, 1/7), ×4, 20 cm⁻¹, 2.4 km/s, 15 ps, 1.9%; branch 2 at q = (2/17, 0, 0), ×2, 23 cm⁻¹, 1.9 km/s, 36 ps, 1.4%; branch 2 at q = (0, 1/3, 0), ×2, 15 cm⁻¹, 1.8 km/s, 22 ps, 1.4%; branch 3 at q = (1/17, 0, 0), ×2, 22 cm⁻¹, 3.4 km/s, 7.5 ps, 1.1%. The modes nearest Γ also stand for the longer waves that the mesh misses, so their shares, and those of the lowest frequencies, depend on the mesh. The four-phonon rates are sampled at random, so the lifetime and share of a mode that is scattered mostly that way can be far off.", "It would be 34% higher without four-phonon scattering, the same with one isotope of each element, and 1% lower by relaxation times, which treat every collision as resisting the flow. Tunnelling between modes gives 24% of it, or 0.19 W/(m K), which is left out of the shares of the heat above. Our own correction for the longest sound waves, which phono3py's mesh samples poorly, gives 8% of the conductivity. In grains of 100 nm, whose walls scatter every phonon, it is 0.66 W/(m K), or 86% as much. That includes 0.19 W/(m K) of tunnelling, which was calculated again with the walls' scattering added to the modes' widths. Of the heat in those grains, tunnelling aside, half is carried below 91 cm⁻¹ and nine tenths below 249, and the lowest three branches carry 39%. With tunnelling, the conductivity within such a grain is 0.95 W/(m K) along a, 0.31 along b and 0.73 along c. Tunnelling isn't calculated again for the mean values without four-phonon scattering and with one isotope of each element, but is held at 0.19 W/(m K).", "By the fitted force constants, the lowest optical mode at Γ is 33 cm⁻¹, moving the atoms mostly along a, with 96% of its kinetic energy on Au; and the lowest mode of the waves that double the cell, at q = (1, 0, 1/2) ≡ (0, 1, 1/2), is 22 cm⁻¹, with 41% of its kinetic energy on Au, 34% on Sn, 14% on S and 11% on Rh. Under 40 cm⁻¹ the fit can be off by tens of cm⁻¹, and can hide a weak instability. A mode can be low because its atoms are heavy, so these shares needn't show which atom is held most loosely.", "At 600 K its phonons are strongly damped. Heat then also shifts their frequencies, which is left out, and can change the value by a third or more.", "Its harmonic spectrum, by frozen waves, leaves it unsettled whether any mode is imaginary. The lowest came out at 10i cm⁻¹ at q = (1/5, 1, 1/5)."]}, "run_times": {"this_property": ["Drawing of randomly displaced supercells: 2 s on 4 vCPUs (AMD EPYC).", "r²SCAN single point, 122 runs: from 11 s (36 atoms, 3×3×3 k-mesh) to 1.8 min (60 atoms, 24 k-points) on 16 vCPUs, summing to 76 min.", "phono3py and FourPhonon, phonon Boltzmann transport with three-phonon scattering and randomly sampled four-phonon processes, after a fit of force constants to given forces (12 atoms, 714 three-phonon q-points): 2.8 min on 16 vCPUs (AMD EPYC).", "Together these used 21 vCPU-hours."]}}